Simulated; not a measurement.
{"formula": "AlPoI", "space_group": "P2_1/c", "property": "orbital make-up of the electronic states", "method": {"name": "r²SCAN+rVV10, with Löwdin's projections of the states", "program": "our DFT code", "known_error": "In our tests on 61 crystals, our DFT code and VASP agreed within 0.05 eV on a centre and 1 point on a share nine times in ten, but another choice of orbitals often changes a share by 10 to 60% of itself, and typically moves a centre by 0.1 eV, or by 0.3 for an early metal's d and 0.7 for a metal's p."}, "notes": ["Our DFT code projects the states on free atoms' orbitals, made orthogonal by Löwdin's method, and our own script averages over energy, so counts and shares are approximate.", "A shell's centre is the mean energy of the middle 80% of its filled states, over all its element's atoms, and its marks are the means around their 10% and 90% points. Its count includes its share of the bonds, so a formally empty shell has one too.", "Energies are from the valence-band top, and states are counted down to −17 eV. A shell may have gaps between its marks, so its centre is a mean and needn't be a level. Weight in a distant band can pull a mark far out, and the centre too.", "The shares of the highest filled and the lowest empty state are means over any states that are degenerate with them. Those within 0.3 eV can differ, since a flatter band nearby can outweigh that state.", "These states are calculated without spin–orbit coupling, which would split I 5p and Po 6p.", "The remaining notes are on the crystal's structure and ground state.", "Rough estimates, from structures that learned potentials relaxed, put some other structures of this formula higher, and DFT didn't calculate them.", "Nearly all the compounds of Po from which the hull is built are copies of like elements' compounds, so a missing competing phase is likelier than usual.", "Without spin–orbit coupling, the gap in r²SCAN+rVV10 of a compound of Pb, Bi or Po can be far wider than the real one, as it is in PbTe and Bi₂Te₃.", "With spin–orbit coupling a gap in r²SCAN+rVV10 is usually too narrow, so it needn't be nearer the real one than the gap without."], "caution": "Some of these results are doubtful; see the notes after them.", "values": {"filled_shells": {"Al 3p": {"electrons_per_atom": 1.8, "centre_eV": null, "lower_mark_eV": null, "upper_mark_eV": -0.9}, "Po 6p": {"electrons_per_atom": 4.2, "centre_eV": -1.89, "lower_mark_eV": -4.6, "upper_mark_eV": -0.4}, "I 5p": {"electrons_per_atom": 5.3, "centre_eV": -1.76, "lower_mark_eV": -3.8, "upper_mark_eV": -0.5}}, "shares_within_0.3_eV_of_the_valence_band_top_percent": {"Po 6p": 52, "I 5p": 40, "Al 3p": 5, "the rest": 3}, "shares_within_0.3_eV_of_the_conduction_band_bottom_percent": {"Po 6p": 25, "Al 3p": 18, "I 5p": 10, "the rest": 46}, "shares_of_the_highest_filled_state_percent": {"Po 6p": 62, "I 5p": 32, "Al 3p": 4, "the rest": 2}, "shares_of_the_lowest_empty_state_percent": {"Po 6p": 35, "Al 3p": 8, "I 5p": 6, "the rest": 51}}, "structure": {"cell": {"a": 8.216, "b": 7.475, "c": 8.167, "beta": 116.8}, "sites": [["Al", "4e", 0.0534, 0.193, 0.411], ["Po", "4e", 0.1704, 0.6542, 0.9201], ["I", "4e", 0.3454, 0.1386, 0.1033]], "relaxed_in": "r²SCAN+rVV10", "starting_structure": "a guess, made by putting other elements into another crystal's structure, with its cell estimated from like compounds, by learned potentials and a fit to DFT's volumes"}, "ground_state": {"method": "r²SCAN+rVV10", "program": "our DFT code", "energy_above_hull_meV_per_atom": 0, "magnetic_order": "none"}, "notes_on_the_results": {"notes": ["Part of Al 3p lies far down, among the s bands, which pull its lower mark down to −12.4 eV, and can pull its centre too, which comes out at −4.24 eV, so neither is given as a value.", "The rest of the states lies in shells that aren't named, such as most elements' outer s, or in no orbital, as between the atoms. At the conduction-band bottom it is so large that the named shells are a poor description."]}, "run_times": {"this_property": ["Our DFT code, r²SCAN+rVV10 single point with density of states (12 atoms, 4×4×4 k-mesh, 8×8×8 k-mesh for the density of states): 66 s on 16 vCPUs (Intel Xeon)."]}}